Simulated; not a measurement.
{"material": "Al₀.₅₆₂₅Ga₀.₄₃₇₅N/In₀.₁₂₅Al₀.₁₂₅Ga₀.₇₅N on GaN(0001)", "family": "junctions of wurtzite nitrides and oxides", "design": {"substrate": "GaN", "face": "0001", "first": "Al0.5625Ga0.4375N", "second": "In0.125Al0.125Ga0.75N"}, "junction": "Al₀.₅₆₂₅Ga₀.₄₃₇₅N/In₀.₁₂₅Al₀.₁₂₅Ga₀.₇₅N on GaN(0001)", "substrate": "GaN", "face": "0001", "method": "VASP. Each layer is strained to the substrate's lattice and relaxed in r²SCAN+rVV10. Its band edges are HSE06's, plus the shift that spin–orbit coupling gives the valence edge in r²SCAN. A superlattice of the two, relaxed in r²SCAN, lines them up. An alloy's conduction edge is the centre of its lowest unfolded valley.", "check_against_measurements": {"summary": "Against ten measured wurtzite junctions, all with GaN or ZnO as one side, changes in the barrier for holes were worse than predicting none. That comes from ScAlN on GaN, which missed a second-hand value (Jin et al., 2020, as quoted by Lonergan et al., 2026) by 0.79 eV. Our DFT code gives the same barrier within 0.01, and the cause is unchecked. Scandium was left out of these rules after that was seen. The other nine missed by 0.07 on average, where their measured barriers average only 0.11 and none is over 0.25, so they miss the bar too. Of four barriers for electrons, two came out at about half the measured value, and one at over twice it. Larger barriers are unchecked, and the gaps weren't scored.", "properties": {"barrier for electrons": {"bar": "missed, with only four measured junctions against the six needed, which were 0.18 eV off on barriers that average 0.33", "least_change_taken_as_resolved": "0.35 eV"}, "barrier for holes": {"bar": "missed, with an error in a change of 0.25 eV, or 0.09 without one junction with scandium, where predicting no change has 0.17 and the bar is half of that", "least_change_taken_as_resolved": "0.35 eV"}}, "failed": {"barrier for holes, counting one junction with scandium, which was then left out of the family": "an error in a change of 0.25 eV, against a bar of 0.09 and 0.17 for predicting no change"}}, "limits": "The atoms are at rest and the interfaces abrupt. Each layer is taken as coherent and uniform, whether or not it could be grown so. This method's gaps are mostly too small, by up to about 0.3 eV in cubic III–V compounds, 0.5 in cubic II–VI ones and 0.9 in ZnO, so it can close a narrow gap that is really open. On this polar face the layers' polarisation gives them fields. The barriers are the steps at the interfaces, without those. An alloy's small cell can split its top valence bands without any strain, which lifts its valence edge. The small cell also mixes the valleys, so the conduction edge can lie 0.3 eV above the cell's lowest level, and is then uncertain by about 0.1. The line-up is the mean over two cuts of the alloy's cell, of which the first is shown.", "definition": "A barrier is the step in energy that a carrier meets in passing from the first layer into the second, as the mean of the superlattice's two interfaces. For electrons it is the second layer's conduction edge less the first's, and for holes the first layer's valence edge less the second's.", "barriers_eV": {"HSE06": {"electrons": -0.863, "holes": -0.423}, "HSE06 with spin–orbit coupling": {"electrons": -0.863, "holes": -0.422}}, "alignment_as_calculated": "of type I, with both carriers in the second layer", "fields_along_0001_in_the_superlattices_layers_MV_per_cm": [2.9, -3.5], "first_layer": {"material": "Al0.5625Ga0.4375N", "cell": "one special quasirandom structure of 32 atoms", "unstrained_a_by_Vegards_law_A": 3.137, "mean_strain_in_plane_percent": 1.43, "strain_along_growth_axis_percent": -0.57, "mean_tensile_stress_in_plane_GPa": 6.7, "mean_bond_lengths_A": {"Al–N": 1.907, "Ga–N": 1.958}, "band_gap_eV": {"HSE06": 4.216, "HSE06 with spin–orbit coupling": 4.217}, "HSE06_valleys_above_conduction_edge_eV": {"Γ": [0.0], "U": [1.55, 1.55, 1.56], "K": [2.13], "M": [2.16, 2.17, 2.17]}, "r2SCAN_splitting_of_top_two_valence_bands_by_strain_and_the_cells_low_symmetry_eV": 0.149, "structure_before_relaxing": {"cell_A": [[6.364, 0.0, 0.0], [-3.182, 5.511, 0.0], [0.0, 0.0, 10.038]], "symbols": ["Al", "N", "Al", "N", "Ga", "N", "Al", "N", "Ga", "N", "Al", "N", "Al", "N", "Ga", "N", "Al", "N", "Ga", "N", "Al", "N", "Ga", "N", "Ga", "N", "Al", "N", "Al", "N", "Ga", "N"], "positions_A": [[0.0, 1.837, 1.255], [0.0, 1.837, 3.137], [1.591, 0.919, 3.764], [1.591, 0.919, 0.627], [0.0, 1.837, 6.274], [0.0, 1.837, 8.156], [1.591, 0.919, 8.783], [1.591, 0.919, 5.646], [-1.591, 4.593, 1.255], [-1.591, 4.593, 3.137], [0.0, 3.674, 3.764], [0.0, 3.674, 0.627], [-1.591, 4.593, 6.274], [-1.591, 4.593, 8.156], [0.0, 3.674, 8.783], [0.0, 3.674, 5.646], [3.182, 1.837, 1.255], [3.182, 1.837, 3.137], [4.773, 0.919, 3.764], [4.773, 0.919, 0.627], [3.182, 1.837, 6.274], [3.182, 1.837, 8.156], [4.773, 0.919, 8.783], [4.773, 0.919, 5.646], [1.591, 4.593, 1.255], [1.591, 4.593, 3.137], [3.182, 3.674, 3.764], [3.182, 3.674, 0.627], [1.591, 4.593, 6.274], [1.591, 4.593, 8.156], [3.182, 3.674, 8.783], [3.182, 3.674, 5.646]]}, "structure_after_relaxing": {"cell_A": [[6.364, 0.0, 0.0], [-3.182, 5.511, 0.0], [0.0, 0.0, 10.066]], "symbols": ["Al", "N", "Al", "N", "Ga", "N", "Al", "N", "Ga", "N", "Al", "N", "Al", "N", "Ga", "N", "Al", "N", "Ga", "N", "Al", "N", "Ga", "N", "Ga", "N", "Al", "N", "Al", "N", "Ga", "N"], "positions_A": [[0.008, 1.834, 1.248], [0.039, 1.856, 3.154], [1.594, 0.922, 3.758], [1.594, 0.955, 0.634], [0.009, 1.836, 6.264], [0.036, 1.815, 8.214], [1.596, 0.917, 8.791], [1.628, 0.901, 5.65], [-1.592, 4.598, 1.264], [-1.593, 4.593, 3.229], [-0.002, 3.669, 3.766], [-0.003, 3.639, 0.668], [-1.591, 4.597, 6.245], [-1.592, 4.638, 8.152], [-0.004, 3.68, 8.779], [-0.002, 3.709, 5.663], [3.175, 1.836, 1.251], [3.143, 1.86, 3.15], [4.77, 0.926, 3.756], [4.771, 0.957, 0.694], [3.175, 1.838, 6.261], [3.143, 1.815, 8.158], [4.765, 0.919, 8.789], [4.739, 0.904, 5.709], [1.593, 4.589, 1.264], [1.594, 4.55, 3.217], [3.184, 3.667, 3.775], [3.185, 3.636, 0.659], [1.592, 4.587, 6.244], [1.59, 4.594, 8.14], [3.184, 3.674, 8.77], [3.185, 3.669, 5.682]]}}, "second_layer": {"material": "In0.125Al0.125Ga0.75N", "cell": "one special quasirandom structure of 32 atoms", "unstrained_a_by_Vegards_law_A": 3.217, "mean_strain_in_plane_percent": -1.09, "strain_along_growth_axis_percent": 0.68, "mean_tensile_stress_in_plane_GPa": -4.8, "mean_bond_lengths_A": {"Al–N": 1.897, "Ga–N": 1.946, "In–N": 2.09}, "band_gap_eV": {"HSE06": 2.931, "HSE06 with spin–orbit coupling": 2.932}, "HSE06_valleys_above_conduction_edge_eV": {"Γ": [0.0], "U": [2.18, 2.21, 2.2], "K": [3.02], "M": [3.27, 3.26, 3.31]}, "r2SCAN_splitting_of_top_two_valence_bands_by_strain_and_the_cells_low_symmetry_eV": 0.035, "structure_before_relaxing": {"cell_A": [[6.364, 0.0, 0.0], [-3.182, 5.511, 0.0], [0.0, 0.0, 10.511]], "symbols": ["In", "N", "Al", "N", "Ga", "N", "Ga", "N", "Al", "N", "Ga", "N", "Ga", "N", "Ga", "N", "Ga", "N", "Ga", "N", "Ga", "N", "In", "N", "Ga", "N", "Ga", "N", "Ga", "N", "Ga", "N"], "positions_A": [[0.0, 1.837, 1.314], [0.0, 1.837, 3.285], [1.591, 0.919, 3.942], [1.591, 0.919, 0.657], [0.0, 1.837, 6.569], [0.0, 1.837, 8.54], [1.591, 0.919, 9.197], [1.591, 0.919, 5.912], [-1.591, 4.593, 1.314], [-1.591, 4.593, 3.285], [0.0, 3.674, 3.942], [0.0, 3.674, 0.657], [-1.591, 4.593, 6.569], [-1.591, 4.593, 8.54], [0.0, 3.674, 9.197], [0.0, 3.674, 5.912], [3.182, 1.837, 1.314], [3.182, 1.837, 3.285], [4.773, 0.919, 3.942], [4.773, 0.919, 0.657], [3.182, 1.837, 6.569], [3.182, 1.837, 8.54], [4.773, 0.919, 9.197], [4.773, 0.919, 5.912], [1.591, 4.593, 1.314], [1.591, 4.593, 3.285], [3.182, 3.674, 3.942], [3.182, 3.674, 0.657], [1.591, 4.593, 6.569], [1.591, 4.593, 8.54], [3.182, 3.674, 9.197], [3.182, 3.674, 5.912]]}, "structure_after_relaxing": {"cell_A": [[6.364, 0.0, 0.0], [-3.182, 5.511, 0.0], [0.0, 0.0, 10.513]], "symbols": ["In", "N", "Al", "N", "Ga", "N", "Ga", "N", "Al", "N", "Ga", "N", "Ga", "N", "Ga", "N", "Ga", "N", "Ga", "N", "Ga", "N", "In", "N", "Ga", "N", "Ga", "N", "Ga", "N", "Ga", "N"], "positions_A": [[0.032, 1.855, 1.386], [0.032, 1.817, 3.498], [1.598, 0.896, 3.974], [1.685, 0.83, 0.604], [0.026, 1.839, 6.524], [0.102, 1.893, 8.477], [1.607, 0.919, 9.166], [1.603, 0.894, 5.861], [-1.58, 4.604, 1.295], [-1.59, 4.639, 3.227], [-0.02, 3.696, 3.978], [-0.034, 3.801, 0.609], [-1.596, 4.592, 6.568], [-1.6, 4.589, 8.524], [0.007, 3.686, 9.165], [-0.01, 3.688, 5.917], [3.159, 1.836, 1.359], [3.131, 1.817, 3.328], [4.75, 0.907, 3.985], [4.682, 0.872, 0.774], [3.162, 1.849, 6.531], [3.086, 1.905, 8.462], [4.765, 0.918, 9.189], [4.767, 0.911, 5.944], [1.579, 4.578, 1.347], [1.581, 4.582, 3.306], [3.193, 3.681, 3.924], [3.215, 3.692, 0.686], [1.601, 4.569, 6.544], [1.605, 4.478, 8.474], [3.179, 3.67, 9.205], [3.196, 3.68, 5.873]]}}, "superlattice_before_relaxing": {"cell_A": [[6.364, 0.0, 0.0], [-3.182, 5.511, 0.0], [0.0, 0.0, 30.87]], "symbols": ["Al", "N", "Al", "N", "Ga", "N", "Al", "N", "Ga", "N", "Al", "N", "Al", "N", "Ga", "N", "Al", "N", "Ga", "N", "Al", "N", "Ga", "N", "Ga", "N", "Al", "N", "Al", "N", "Ga", "N", "Al", "N", "Al", "N", "Ga", "N", "Al", "N", "Al", "N", "Ga", "N", "Ga", "N", "Al", "N", "In", "N", "Al", "N", "Ga", "N", "Ga", "N", "Al", "N", "Ga", "N", "Ga", "N", "Ga", "N", "Ga", "N", "Ga", "N", "Ga", "N", "In", "N", "Ga", "N", "Ga", "N", "Ga", "N", "Ga", "N", "In", "N", "Al", "N", "Al", "N", "Ga", "N", "Ga", "N", "Ga", "N", "Ga", "N", "Ga", "N"], "positions_A": [[0.008, 1.834, 1.248], [0.039, 1.856, 3.154], [1.594, 0.922, 3.758], [1.594, 0.955, 0.634], [0.009, 1.836, 6.264], [0.036, 1.815, 8.214], [1.596, 0.917, 8.791], [1.628, 0.901, 5.65], [-1.592, 4.598, 1.264], [-1.593, 4.593, 3.229], [-0.002, 3.669, 3.766], [-0.003, 3.639, 0.668], [-1.591, 4.597, 6.245], [-1.592, 4.638, 8.152], [-0.004, 3.68, 8.779], [-0.002, 3.709, 5.663], [3.175, 1.836, 1.251], [3.143, 1.86, 3.15], [4.77, 0.926, 3.756], [4.771, 0.957, 0.694], [3.175, 1.838, 6.261], [3.143, 1.815, 8.158], [4.765, 0.919, 8.789], [4.739, 0.904, 5.709], [1.593, 4.589, 1.264], [1.594, 4.55, 3.217], [3.184, 3.667, 3.775], [3.185, 3.636, 0.659], [1.592, 4.587, 6.244], [1.59, 4.594, 8.14], [3.184, 3.674, 8.77], [3.185, 3.669, 5.682], [0.008, 1.834, 11.314], [0.039, 1.856, 13.221], [1.594, 0.922, 13.824], [1.594, 0.955, 10.701], [-1.592, 4.598, 11.33], [-1.593, 4.593, 13.295], [-0.002, 3.669, 13.832], [-0.003, 3.639, 10.734], [3.175, 1.836, 11.317], [3.143, 1.86, 13.217], [4.77, 0.926, 13.823], [4.771, 0.957, 10.761], [1.593, 4.589, 11.33], [1.594, 4.55, 13.284], [3.184, 3.667, 13.842], [3.185, 3.636, 10.725], [0.032, 1.855, 16.486], [0.032, 1.817, 18.598], [1.598, 0.896, 19.073], [1.685, 0.83, 15.703], [0.026, 1.839, 21.624], [0.102, 1.893, 23.576], [1.607, 0.919, 24.266], [1.603, 0.894, 20.96], [-1.58, 4.604, 16.394], [-1.59, 4.639, 18.327], [-0.02, 3.696, 19.077], [-0.034, 3.801, 15.709], [-1.596, 4.592, 21.668], [-1.6, 4.589, 23.623], [0.007, 3.686, 24.264], [-0.01, 3.688, 21.016], [3.159, 1.836, 16.458], [3.131, 1.817, 18.428], [4.75, 0.907, 19.085], [4.682, 0.872, 15.874], [3.162, 1.849, 21.63], [3.086, 1.905, 23.561], [4.765, 0.918, 24.289], [4.767, 0.911, 21.044], [1.579, 4.578, 16.446], [1.581, 4.582, 18.405], [3.193, 3.681, 19.023], [3.215, 3.692, 15.786], [1.601, 4.569, 21.643], [1.605, 4.478, 23.573], [3.179, 3.67, 24.304], [3.196, 3.68, 20.973], [0.032, 1.855, 26.999], [0.032, 1.817, 29.111], [1.598, 0.896, 29.586], [1.685, 0.83, 26.217], [-1.58, 4.604, 26.908], [-1.59, 4.639, 28.84], [-0.02, 3.696, 29.591], [-0.034, 3.801, 26.222], [3.159, 1.836, 26.972], [3.131, 1.817, 28.941], [4.75, 0.907, 29.598], [4.682, 0.872, 26.387], [1.579, 4.578, 26.96], [1.581, 4.582, 28.919], [3.193, 3.681, 29.537], [3.215, 3.692, 26.299]]}, "superlattice_after_relaxing": {"cell_A": [[6.364, 0.0, 0.0], [-3.182, 5.511, 0.0], [0.0, 0.0, 30.87]], "symbols": ["Al", "N", "Al", "N", "Ga", "N", "Al", "N", "Ga", "N", "Al", "N", "Al", "N", "Ga", "N", "Al", "N", "Ga", "N", "Al", "N", "Ga", "N", "Ga", "N", "Al", "N", "Al", "N", "Ga", "N", "Al", "N", "Al", "N", "Ga", "N", "Al", "N", "Al", "N", "Ga", "N", "Ga", "N", "Al", "N", "In", "N", "Al", "N", "Ga", "N", "Ga", "N", "Al", "N", "Ga", "N", "Ga", "N", "Ga", "N", "Ga", "N", "Ga", "N", "Ga", "N", "In", "N", "Ga", "N", "Ga", "N", "Ga", "N", "Ga", "N", "In", "N", "Al", "N", "Al", "N", "Ga", "N", "Ga", "N", "Ga", "N", "Ga", "N", "Ga", "N"], "positions_A": [[0.007, 1.829, 1.229], [0.037, 1.855, 3.138], [1.591, 0.922, 3.756], [1.601, 0.94, 0.627], [0.007, 1.834, 6.271], [0.034, 1.814, 8.217], [1.594, 0.917, 8.802], [1.626, 0.9, 5.644], [-1.598, 4.592, 1.274], [-1.597, 4.589, 3.228], [-0.003, 3.665, 3.767], [-0.009, 3.645, 0.663], [-1.591, 4.597, 6.253], [-1.592, 4.639, 8.155], [-0.005, 3.679, 8.794], [-0.003, 3.708, 5.66], [3.173, 1.833, 1.247], [3.141, 1.862, 3.142], [4.769, 0.925, 3.755], [4.762, 0.949, 0.685], [3.172, 1.834, 6.267], [3.142, 1.812, 8.16], [4.764, 0.919, 8.808], [4.737, 0.902, 5.705], [1.595, 4.584, 1.262], [1.594, 4.546, 3.211], [3.182, 3.664, 3.785], [3.188, 3.633, 0.629], [1.589, 4.587, 6.255], [1.587, 4.595, 8.145], [3.182, 3.672, 8.775], [3.182, 3.667, 5.685], [0.009, 1.836, 11.344], [0.039, 1.861, 13.255], [1.605, 0.914, 13.844], [1.591, 0.958, 10.709], [-1.598, 4.597, 11.341], [-1.6, 4.593, 13.294], [-0.006, 3.69, 13.854], [-0.004, 3.636, 10.744], [3.171, 1.84, 11.333], [3.14, 1.87, 13.228], [4.756, 0.922, 13.835], [4.771, 0.958, 10.777], [1.595, 4.585, 11.346], [1.597, 4.549, 13.294], [3.186, 3.671, 13.876], [3.183, 3.634, 10.724], [0.012, 1.842, 16.469], [0.034, 1.819, 18.588], [1.604, 0.901, 19.061], [1.68, 0.83, 15.721], [0.03, 1.842, 21.618], [0.106, 1.895, 23.579], [1.61, 0.917, 24.259], [1.607, 0.9, 20.956], [-1.581, 4.606, 16.409], [-1.588, 4.643, 18.337], [-0.012, 3.702, 19.06], [-0.04, 3.797, 15.734], [-1.593, 4.594, 21.652], [-1.596, 4.59, 23.618], [0.009, 3.688, 24.259], [-0.005, 3.689, 21.009], [3.169, 1.831, 16.435], [3.143, 1.816, 18.417], [4.756, 0.913, 19.084], [4.677, 0.873, 15.765], [3.166, 1.853, 21.625], [3.09, 1.906, 23.564], [4.769, 0.918, 24.283], [4.771, 0.915, 21.049], [1.58, 4.592, 16.419], [1.586, 4.597, 18.391], [3.193, 3.683, 19.006], [3.219, 3.693, 15.793], [1.604, 4.57, 21.635], [1.608, 4.478, 23.574], [3.184, 3.672, 24.299], [3.196, 3.681, 20.967], [0.037, 1.854, 26.992], [0.032, 1.813, 29.11], [1.597, 0.901, 29.595], [1.686, 0.826, 26.218], [-1.579, 4.604, 26.91], [-1.592, 4.64, 28.855], [-0.018, 3.692, 29.587], [-0.034, 3.801, 26.228], [3.16, 1.834, 26.963], [3.127, 1.814, 28.939], [4.747, 0.909, 29.588], [4.684, 0.871, 26.389], [1.582, 4.578, 26.955], [1.581, 4.581, 28.924], [3.189, 3.675, 29.537], [3.218, 3.692, 26.304]]}, "run_times": ["r²SCAN+rVV10 relaxation of a strained layer in VASP, 2 runs (32 atoms): 1,131 to 1,521 s each on 16 vCPUs (AMD EPYC, Intel Xeon).", "r²SCAN and HSE06 levels of a strained layer in VASP, 2 runs (32 atoms): 1,163 to 2,206 s each on 16 vCPUs (Intel Xeon).", "r²SCAN levels of a strained layer, without and with spin–orbit coupling, in VASP, 2 runs (32 atoms): 733 to 1,171 s each on 16 vCPUs (AMD EPYC, Intel Xeon).", "r²SCAN relaxation of the superlattice in VASP, 2 runs (96 atoms): 2,164 to 3,005 s each on 60 vCPUs (AMD EPYC)."]}